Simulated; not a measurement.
{"formula": "VFe5Al4", "space_group": "P4/mmm", "property": "plasma frequency and Fermi velocity", "method": {"name": "r²SCAN", "program": "The DFT code and BoltzTraP2 26.3.1", "known_error": "In our tests on 28 metals, its plasma frequencies missed the measured ones by 13% in the median and were mostly too high, most of all in the magnets Fe and FeSn, at 1.7 and 2.6 times the measured."}, "notes": ["BoltzTraP2 interpolated the bands from 180 irreducible k-points. The sums over the Fermi surface are at 300 K, without spin–orbit coupling. The plasma frequency is Drude's, unscreened. All electrons are taken to have one mean free path λ, which isn't calculated. Correlations that make electrons heavier are left out.", "These are the figures of the magnetic order that is given, and can change much with that order.", "The remaining notes are on the crystal's structure and ground state.", "r²SCAN puts the magnetic metals Cr, Fe and Co too low in energy beside many of their compounds, so one that has been made can seem unstable, most of all where that element is among its competing phases.", "r²SCAN can give a metal moments that are too large, or that the real one lacks, and can choose the wrong order."], "caution": "The crystal's structure or ground state is in some doubt; see the notes after the results.", "structure": {"cell": {"a": 2.765, "c": 16.189}, "sites": [["V", "1a", 0, 0, 0], ["Fe", "1d", 0.5, 0.5, 0.5], ["Fe", "2h", 0.5, 0.5, 0.085], ["Fe", "2h", 0.5, 0.5, 0.2845], ["Al", "2g", 0, 0, 0.1789], ["Al", "2g", 0, 0, 0.3923]], "relaxed_in": "r²SCAN", "starting_structure": "a calculated one from the Alexandria database"}, "values": {"plasma_frequency_eV": 2.2, "rms_fermi_velocity_1e5_m_per_s": 2.77, "resistivity_times_mean_free_path_1e-16_ohm_m2": 30.5, "lowest_plasma_frequency_eV": 1.76, "highest_plasma_frequency_eV": 2.39, "resistivity_times_mean_free_path_along_best_axis_1e-16_ohm_m2": 25.3, "resistivity_times_mean_free_path_along_worst_axis_1e-16_ohm_m2": 51.0, "spin_polarisation_of_current_percent": -43}, "ground_state": {"method": "r²SCAN", "program": "dft", "energy_above_hull_meV_per_atom": 65, "magnetic_order": "ferrimagnetic", "kind_of_order_is_decided_in_this_method": false}, "notes_on_the_results": {"notes": ["The plasma frequency is 2.39 eV in the ab plane and 1.76 along c, with a root mean square of 2.20.", "The resistivity times λ is 25.3 × 10⁻¹⁶ Ω m² in the ab plane and 51.0 along c, with a harmonic mean of 30.5.", "The mean plasma frequency is 1.18 eV for the majority spin and 1.86 eV for the minority spin, which add in squares. In these sums the two spins have 0.07 and 0.22 states per eV and atom, with root-mean-square velocities of 2.99 and 2.70 × 10⁵ m/s. With one relaxation time, the current's spin polarisation is 43%, in favour of the minority spin.", "The remaining notes are on the crystal's structure and ground state.", "The magnetic order is undecided, since the lowest states are too close to rank with confidence."]}, "run_times": {"this_property": ["r²SCAN single point with band energies, 3 runs (10 atoms, 676 k-points, spin-polarised): from 14 s (bands at 77 k-points) to 27 s (bands at 320 k-points) on 16 vCPUs (AMD EPYC), summing to 56 s.", "BoltzTraP2, band interpolation and Boltzmann transport, 2 runs (10 atoms, 16 bands): 4 s (77 irreducible k-points) and 5 s (180 irreducible k-points) on 4 vCPUs (AMD EPYC).", "Together these used 16 vCPU-minutes."]}}